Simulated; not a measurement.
{"formula": "Ba2Mg(BO3)2", "space_group": "R-3m", "property": "point defect", "of": {"defect": "Si on B's site"}, "method": {"name": "HSE06 supercell at one k-point, with the atoms held where r²SCAN left them after a search in PBEsol, and corrected for its size", "program": "VASP 6.6.1, with our DFT code for the band gap and the permittivities, and pydefect 0.10.1 for the correction"}, "notes": ["Charges from +1 to −1 were calculated, in a supercell of 66 atoms whose images lie 9.9 Å apart. There, at one mean-value k-point, away from Γ, VASP relaxed eight defect structures with PBEsol, and then, with r²SCAN, the best at each charge that the defect held. A relaxation stops, often at its first step in the second functional, once it is predicted to gain under 4 meV more in the first or 8 meV in the second, and that gain is counted. One that runs out of steps may have up to 50 meV left. The size correction (after Kumagai and Oba) uses a static permittivity of 10.7 to 12.5 by axis.", "Only the nearest neighbours are listed, so longer bonds may be left out.", "The remaining notes are on the crystal's structure and ground state.", "The gap in r²SCAN is typically 20 to 30% too narrow, by our tests."], "caution": "Some of these results are doubtful; see the notes after them.", "structure": {"cell": {"a": 5.352, "c": 16.563}, "sites": [["Ba", "6c", 0, 0, 0.2238], ["Mg", "3a", 0, 0, 0], ["B", "6c", 0, 0, 0.4101], ["O", "18h", 0.1495, 0.8505, 0.5908]], "relaxed_in": "r²SCAN", "starting_structure": "a measured one from the Crystallography Open Database"}, "values": {"host_band_gap_eV": 6.61, "stable_charges": [1, 0, -1], "transition_levels": [{"charges": "+1/0", "above_valence_band_eV": 3.37, "below_conduction_band_eV": 3.24}, {"charges": "0/-1", "above_valence_band_eV": 3.4, "below_conduction_band_eV": 3.21}]}, "ground_state": {"method": "r²SCAN", "program": "our DFT code", "energy_above_hull_meV_per_atom": 0, "magnetic_order": "none"}, "notes_on_the_results": {"notes": ["VASP then ran HSE06 on three of the defect's structures and on the perfect cell, with the atoms held. Those are the states that were stable in r²SCAN or might become so, and the hybrid hasn't tested any other charge. The valence-band top is the perfect cell's highest level, moved by r²SCAN's step from its k-point to the true top, and the gap of 6.6 eV is HSE06's by our DFT code.", "As the Fermi level rises through the gap, the defect's charge goes from +1 to 0, then −1. (+1/0) lies 3.37 eV above the valence-band top and 3.24 eV below the conduction-band bottom. (0/−1) lies 3.40 eV above the valence-band top and 3.21 eV below the conduction-band bottom.", "Counting from the valence-band top, the study from r²SCAN's energies, in the same gap, has (+1/0) at 3.33 eV; (0/−1) at 3.48 eV.", "At a charge of +1, it has 3 O at 1.56 Å, where B had 3 O at 1.39 Å. At a charge of 0, with one unpaired electron, it has 3 O at 1.61 Å, where B had 3 O at 1.39 Å, and lies 0.5 Å off the site. At a charge of −1, it has 3 O at 1.64 Å, where B had 3 O at 1.39 Å, and lies 0.5 Å off the site.", "The charge 0 is stable by only 0.01 eV, which is within this method's error, so it may not be stable at all. HSE06 often makes so wide a gap too narrow, by a few tenths of an eV or, in the widest, by over 2 eV, so levels may lie further from one edge or both than is given, and one just inside the true gap may be missed."], "on_the_method": {"known_error": "Twenty donors' levels were 0.13 eV from measured ones on average, but the eight deeper than 0.1 eV were 0.3 off and the worst 1.2."}}, "run_times": {"this_property": ["Our DFT code, r²SCAN single point (11 atoms, 108 k-points): 3 s on 4 vCPUs (AMD EPYC 9R45).", "Our DFT code, HSE06 single point with band energies (11 atoms, 50 k-points, bands at 1 k-point): 16 s on 16 vCPUs (AMD EPYC).", "Our DFT code, r²SCAN single point with band energies (11 atoms, 196 k-points, bands at 4 k-points): 7 s on 4 vCPUs (AMD EPYC).", "Our DFT code, r²SCAN DFPT Γ-point phonons, permittivity and Born charges with their ground state (11 atoms, 108 k-points, further k-points of its own for the field's response): 48 s on 4 vCPUs (Intel Xeon 6975P-C).", "pydefect, finite-size charge corrections, 9 runs: 2 to 3 s each on 4 vCPUs (AMD EPYC), summing to 21 s.", "Its runs, timed or not, include those on the perfect crystal, and the semilocal search for the defect's structures."]}}